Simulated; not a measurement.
{"formula": "Y2HfO5", "space_group": "Pnma", "property": "lattice thermal conductivity", "of": {"temperature_K": 600}, "method": {"name": "the phonons' Boltzmann equation with three-phonon, four-phonon and isotope scattering, and wave-like tunnelling between branches, on forces from r²SCAN", "program": "The DFT code, phono3py 4.13 and FourPhonon 1.3, with our own scripts for the force constants", "known_error": "In our test of r²SCAN near 300 K on 7 crystals with such strongly damped phonons, it was typically a factor of 1.4 from the measured value, and mostly too low."}, "notes": ["The crystal is taken as perfectly ordered, and any mixing of its elements on one kind of site, as in a solid solution, would usually lower the conductivity, and greatly if their masses differ widely.", "The conductivity is a mean over directions, for the perfect lattice as it is at 0 K, whether or not that survives to this temperature.", "The force constants were fitted to the forces in 46 randomly displaced supercells, with Born charges found by perturbation theory with r²SCAN.", "The strongest bonds set the cubic forces' share, which says little of a loosely held atom.", "The carriers' medians are weighted by the heat that each mode carries, and that of the free path needn't be the product of the other two. These medians follow whichever modes still carry the heat, so more scattering can raise them.", "The carriers' speed along a direction is only its part that way, and the figures that name no direction are of the mean.", "Branches are counted from the lowest at each wavevector.", "The phonons' mesh has 165 wavevectors, and a listed mode's share of the heat is that of all its equivalent wavevectors together. The modes nearest Γ also stand for the longer waves that the mesh misses, so their shares, and those of the lowest frequencies, depend on the mesh.", "Tunnelling between branches is in the conductivity, and is left out of the shares of the heat and of the medians.", "An element's sites are numbered in the order in which the structure lists them.", "Wavevectors q are in the reciprocal axes of the conventional cell.", "The values leave out spin–orbit coupling.", "The remaining notes are on the crystal's structure and ground state.", "The gap in r²SCAN is typically 20 to 30% too narrow, by our tests."], "caution": "Some of these results are doubtful; see the notes after them.", "values": {"conductivity_W_per_m_K": 3.2, "conductivity_by_axis_W_per_m_K": {"a": 2.3, "b": 4.7, "c": 2.6}, "isotopically_pure_conductivity_W_per_m_K": 3.2, "conductivity_in_100_nm_grains_W_per_m_K": 2.5, "conductivity_by_axis_within_one_100_nm_grain_W_per_m_K": {"a": 1.8, "b": 3.8, "c": 1.9}, "frequency_below_which_heat_is_carried_in_100_nm_grains_cm-1": {"50%": 73, "90%": 250}, "percent_of_heat_by_the_lowest_three_branches_in_100_nm_grains": 52, "lattice_thermal_diffusivity_mm2_per_s": 1.2, "isochoric_heat_capacity_MJ_per_m3_K": 2.73, "heat_carriers": {"median_free_path_nm": 20, "median_speed_km_per_s": 2.9, "median_lifetime_ps": 6.5, "percent_of_heat_capacity_that_carries_half_the_heat": 0.55}, "heat_carriers_along_the_best_direction": {"median_speed_km_per_s": 2.3, "median_lifetime_ps": 3.6, "percent_of_heat_capacity_that_carries_half_the_heat": 0.92}, "heat_carriers_along_the_worst_direction": {"median_speed_km_per_s": 2.2, "median_lifetime_ps": 9.5, "percent_of_heat_capacity_that_carries_half_the_heat": 0.22}, "frequency_below_which_heat_is_carried_cm-1": {"50%": 55, "90%": 177}, "percent_of_heat_by_frequency_cm-1": {"0 to 50": 47, "50 to 100": 29, "100 to 150": 11, "150 to 200": 4, "200 to 250": 1, "250 to 300": 1, "300 to 350": 1, "350 to 400": 1, "over 400": 4}, "percent_of_heat_by_branch": {"1": 18, "2": 35, "3": 11, "4": 4, "5": 4, "6": 2, "7 to 96": 26}, "modes_that_carry_the_most_heat": [{"branch": 2, "at": "q = (0, 0, 1/3)", "equivalent_wavevectors": 2, "frequency_cm-1": 36, "speed_km_per_s": 3.5, "lifetime_ps": 55, "percent_of_heat": 7.1}, {"branch": 2, "at": "q = (0, 1/11, 0)", "equivalent_wavevectors": 2, "frequency_cm-1": 32, "speed_km_per_s": 3.8, "lifetime_ps": 56, "percent_of_heat": 6.6}, {"branch": 2, "at": "q = (1/5, 0, 1/3)", "equivalent_wavevectors": 4, "frequency_cm-1": 41, "speed_km_per_s": 3.3, "lifetime_ps": 25, "percent_of_heat": 4.4}, {"branch": 2, "at": "q = (1/5, 1/11, 0)", "equivalent_wavevectors": 4, "frequency_cm-1": 36, "speed_km_per_s": 3.5, "lifetime_ps": 21, "percent_of_heat": 3.4}, {"branch": 1, "at": "q = (1/5, 0, 1/3)", "equivalent_wavevectors": 4, "frequency_cm-1": 36, "speed_km_per_s": 3.1, "lifetime_ps": 20, "percent_of_heat": 3.1}, {"branch": 3, "at": "q = (1/5, 0, 0)", "equivalent_wavevectors": 2, "frequency_cm-1": 35, "speed_km_per_s": 5.1, "lifetime_ps": 21, "percent_of_heat": 3.0}, {"branch": 1, "at": "q = (1/5, 1/11, 0)", "equivalent_wavevectors": 4, "frequency_cm-1": 34, "speed_km_per_s": 3.2, "lifetime_ps": 21, "percent_of_heat": 2.9}, {"branch": 3, "at": "q = (0, 1/11, 0)", "equivalent_wavevectors": 2, "frequency_cm-1": 49, "speed_km_per_s": 5.6, "lifetime_ps": 10, "percent_of_heat": 2.6}], "heat_capacity_weighted_anharmonic_linewidth_percent_of_frequency": 5.3, "cubic_forces_at_classical_thermal_displacements_percent_of_harmonic": 20, "four_phonon_percent_of_heat_carrying_phonons_scattering": 6, "tunnelling_percent_of_conductivity": 22}, "structure": {"cell": {"a": 10.605, "b": 3.724, "c": 11.491}, "sites": [["Y", "4c", 0.1281, 0.25, 0.2265], ["Y", "4c", 0.1301, 0.25, 0.5609], ["Hf", "4c", 0.1625, 0.25, 0.8904], ["O", "4c", 0.2347, 0.25, 0.0543], ["O", "4c", 0.2436, 0.25, 0.7332], ["O", "4c", 0.2627, 0.25, 0.392], ["O", "4c", 0.4848, 0.25, 0.6496], ["O", "4c", 0.5001, 0.25, 0.1055]], "relaxed_in": "r²SCAN", "starting_structure": "a calculated one from the Materials Project"}, "ground_state": {"method": "r²SCAN", "program": "dft", "energy_above_hull_meV_per_atom": 72, "magnetic_order": "none"}, "notes_on_the_results": {"notes": ["The conductivity would be 5% higher without four-phonon scattering, and 1% lower in the relaxation-time approximation.", "Our own correction for the longest sound waves, which phono3py's mesh samples poorly, gives 14% of the conductivity.", "The grains' walls are taken to scatter every phonon. The conductivity in grains includes 0.69 W/(m K) of tunnelling, which was calculated again with the walls' scattering added to the modes' widths. The values by axis within one grain include tunnelling.", "Tunnelling isn't calculated again for the mean values without four-phonon scattering and with one isotope of each element, but is held at 0.69 W/(m K).", "By the fitted force constants, the lowest optical mode at Γ is 60 cm⁻¹, with 63% of its kinetic energy on Hf, 22% on Y (21% on Y1) and 16% on O; and the lowest mode of the waves that double the cell, at q = (0, 0, 1/2), is 37 cm⁻¹, moving the atoms mostly along a, with 44% of its kinetic energy on Hf, 37% on Y (21% on Y1 and 16% on Y2) and 19% on O. Under 40 cm⁻¹ the fit can be off by tens of cm⁻¹, and can hide a weak instability. A mode can be low because its atoms are heavy, so these shares needn't show which atom is held most loosely.", "At 600 K its phonons are strongly damped. Heat then also shifts their frequencies, which is left out, and can change the value by a third or more.", "A separate calculation of its harmonic spectrum, by frozen waves, found no imaginary mode at its own wavevectors.", "The remaining notes are on the crystal's structure and ground state.", "Another structure of this formula, one from the Materials Project in space group Pnma too but with its atoms arranged differently, lies 40 meV per atom below the crystal."]}, "run_times": {"this_property": ["Drawing of randomly displaced supercells: 3 s on 4 vCPUs (Intel Xeon).", "r²SCAN single point, 50 runs: from 9 s (128 atoms, 2 k-points) to 76 s (160 atoms, 2×2×2 k-mesh) on 16 vCPUs (AMD EPYC), summing to 20 min.", "r²SCAN DFPT permittivity and Born charges with their ground state (32 atoms, 24 k-points, further k-points of its own for the field's response): 27 s on 16 vCPUs (AMD EPYC).", "phono3py and FourPhonon, phonon Boltzmann transport with three-phonon scattering and randomly sampled four-phonon processes, after a fit of force constants to given forces (32 atoms, 165 three-phonon q-points): 13 min on 16 vCPUs (AMD EPYC).", "Together these used 9.1 vCPU-hours."]}}